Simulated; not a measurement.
{"formula": "C12H6O2S2", "space_group": "P2_1/c", "property": "band gap under pressure", "method": {"name": "r²SCAN+rVV10, from cells of slightly less and more volume with the shape and atoms relaxed, at 0 K", "program": "dft", "known_error": "In our tests of r²SCAN on nine mostly stiff crystals without moments, the gap's dE/d ln V was on average 1.0 eV from the measured one and its dE/dP 7 meV per GPa, though a soft crystal's error per GPa can be many times that."}, "notes": ["Its molecules, chains or layers are only weakly bound to one another, so the modulus, and any slope per GPa, is rough."], "caution": "The crystal's structure or ground state is in some doubt; see the notes after the results.", "values": {"gap_slope_with_pressure_meV_per_GPa": -123, "gap_slope_with_log_volume_eV": 1.53, "least_direct_gap_slope_with_log_volume_eV": 1.51, "hydrostatic_bulk_modulus_GPa": 12.5}, "structure": {"cell": {"a": 12.887, "b": 3.797, "c": 10.56, "beta": 111.18}, "sites": [["C", "4e", 0.058, 0.0184, 0.0116], ["C", "4e", 0.1486, 0.5888, 0.6231], ["C", "4e", 0.2362, 0.1551, 0.9812], ["C", "4e", 0.2473, 0.5071, 0.6026], ["C", "4e", 0.3454, 0.2149, 0.9824], ["C", "4e", 0.4147, 0.0842, 0.1037], ["H", "4e", 0.1418, 0.7263, 0.7096], ["H", "4e", 0.3707, 0.1601, 0.4064], ["H", "4e", 0.5039, 0.0725, 0.1512], ["O", "4e", 0.3566, 0.5526, 0.6794], ["S", "4e", 0.0981, 0.2132, 0.8856]], "relaxed_in": "r²SCAN+rVV10", "starting_structure": "a measured one from the Crystallography Open Database"}, "ground_state": {"method": "r²SCAN+rVV10", "program": "dft", "energy_above_hull_meV_per_atom": 330, "band_gap_eV": 1.96, "magnetic_order": "none"}, "notes_on_the_results": {"notes": ["With 2% less and more volume (steps of 0.02 in ln V), and the shape and atoms relaxed, the pressure changes by +0.27 and −0.23 GPa, which is a bulk modulus of 12.5 GPa. Each 1% of volume changes a by 0.12%, b by 0.48% and c by 0.37%, and the angles too.", "The r²SCAN+rVV10 gap changes by −31 meV when squeezed and by +30 meV when stretched, so dE/d ln V is 1.53 eV and dE/dP is −122.6 meV per GPa.", "The least direct gap changes by −31 meV when squeezed and by +30 meV when stretched, so its dE/d ln V is 1.51 eV and its dE/dP is −121.4 meV per GPa.", "The remaining notes are on the crystal's structure and ground state.", "In our tests on crystals of molecules, so narrow a gap in r²SCAN+rVV10 was typically 25 to 40% narrower than HSE06's, which may itself be too narrow."]}, "run_times": {"this_property": ["r²SCAN+rVV10 relaxation in a fixed cell, 9 runs (44 atoms, 80 k-points): from 15 s (5 steps) to 54 s (6 steps) on 16 vCPUs, summing to 3.8 min.", "r²SCAN+rVV10 single point with band energies, 3 runs (44 atoms, 18 k-points, bands at 35 k-points): 19 to 23 s each on 16 vCPUs (Intel Xeon), summing to 64 s.", "Together these used 78 vCPU-minutes."]}}